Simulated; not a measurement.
{"formula": "Ba2Ga", "space_group": "Pnma", "property": "magnetic ground state among collinear orders", "method": {"name": "r²SCAN", "program": "dft", "known_error": "On metals with no moment on V to Ni or in an f shell in our tests, it told rightly whether a magnet has a net moment or is an antiferromagnet in 4 of 7, gave moments to 7 of 18 that have no magnetic order, and made weak magnets' moments several times too large. Its competing phases and elements may have used any of our builds. Put on one zero, their energies agreed within 0.13 meV per atom in nine of ten, but about one magnetic run in fifty ended in another state."}, "notes": ["The moments are spins alone, and a site's is that within a sphere whose radius is about 0.4 of its atom's shortest bond.", "A label such as Ba2 counts that element's sites, in the structure's order."], "caution": "Some of these results are doubtful; see the notes after them.", "structure": {"cell": {"a": 8.248, "b": 5.656, "c": 10.486}, "sites": [["Ba", "4c", 0.0137, 0.25, 0.1773], ["Ba", "4c", 0.1541, 0.25, 0.5822], ["Ga", "4c", 0.2461, 0.25, 0.8978]], "relaxed_in": "r²SCAN", "starting_structure": "a calculated one from the Alexandria database"}, "values": {"magnetic_order": "antiferromagnetic", "kind_of_order_is_decided_in_this_method": false, "net_moment_μB_per_formula_unit": 0.0, "site_moments_μB": {"Ba2": [0.03, -0.03], "Ga": [0.19, -0.19]}, "list_of_orders": [{"order": "parallel spins", "energy_meV_per_magnetic_atom": 0}, {"order": "the ground state's order (spins opposed in half of the Ga–Ga pairs at 5.17 Å and none at 5.43 Å)", "energy_meV_per_magnetic_atom": 0.2}, {"order": "spins opposed in half of the Ga–Ga pairs at 5.17 Å and all at 5.43 Å (0.2 μB on only half of the Ga)", "energy_meV_per_magnetic_atom": 1.2}, {"order": "spins opposed in none of the Ga–Ga pairs at 5.17 Å and all at 5.43 Å", "energy_meV_per_magnetic_atom": 2.0}]}, "ground_state": {"method": "r²SCAN", "program": "dft", "energy_above_hull_meV_per_atom": 23}, "notes_on_the_results": {"notes": ["By their coarse meshes of k-points, the list's energies can be several meV off.", "Learned potentials relaxed some other structures of this formula and put them higher, and DFT didn't calculate them, so one may still be lower.", "The magnetic order is undecided, since the lowest states are too close to rank with confidence. One of them has a net moment of 0.7 μB per formula unit, and the values are for another. Spins are opposed in half of the Ga–Ga pairs at 5.16 Å and in none at 5.39 Å. DFT often gives a metal weak moments that the real one lacks, so this one's may not be real.", "This is the lowest state found from 11 collinear starts. The list's distances and energies, per Ga, are from rougher runs with fewer k-points, on the structure relaxed from parallel spins. With the two compared states relaxed and with the full k-points, this state lies 1.5 meV per Ga below parallel spins. The list leaves out the state without moments, which lies at +12.4.", "In its magnetic order, a distortion strains the crystal by up to 0.3%, which is averaged out in the structure that is given."]}}